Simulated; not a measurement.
{"formula": "MgSnAsP", "space_group": "I2_12_12_1", "property": "Seebeck coefficient against doping and temperature", "of": {"carriers": "electrons"}, "method": {"name": "Boltzmann equation at a constant relaxation time, on r²SCAN's bands with spin–orbit coupling and without rVV10", "program": "The DFT code and BoltzTraP2 26.3.1"}, "notes": ["BoltzTraP2 interpolated the bands from 269 k-points that symmetry leaves distinct, and misses further points near the edges by about 2 meV.", "Each mass is that of one parabolic band with as many electrons and the same conductivity or Seebeck coefficient.", "The values without an axis are for grains of all orientations side by side.", "While one sign of carrier conducts, the coefficient depends on how the relaxation time changes with energy, and not on its length. The second set of values has scattering in proportion to the density of states, which in doped crystals missed measurements by more, nearly always falling short, and sometimes had the wrong sign.", "Doping only moves the Fermi level in the static crystal's bands, which is crude at 10²¹ per cm³. Phonon drag and polarons are left out, and whether the crystal can be so doped or so heated isn't calculated.", "The remaining notes are on the crystal's structure and ground state.", "The gap in r²SCAN+rVV10 is typically 20 to 30% too narrow, by our tests."], "caution": "Some of these results are doubtful; see the notes after them.", "values": {"net_doping_per_cm3": [1e+18, 1e+19, 1e+20, 1e+21], "seebeck_coefficient_microvolt_per_K": {"300 K": [-241, -88, -70, null], "600 K": [-347, -177, -140, -105], "900 K": [-479, -302, -210, -138]}, "seebeck_coefficient_with_scattering_by_density_of_states_microvolt_per_K": {"300 K": [-187, -47, 60, null], "600 K": [-273, -98, 28, 35], "900 K": [-350, -163, -17, 57]}, "seebeck_coefficient_by_axis_microvolt_per_K": {"a": {"300 K": [-241, -88, -71, null], "600 K": [-348, -178, -143, -111], "900 K": [-484, -307, -217, -146]}, "b": {"300 K": [-242, -88, -72, null], "600 K": [-349, -179, -143, -108], "900 K": [-485, -307, -216, -143]}, "c": {"300 K": [-240, -87, -67, null], "600 K": [-344, -174, -132, -93], "900 K": [-469, -291, -195, -121]}}, "conductivity_over_relaxation_time_1e18_per_ohm_m_s": {"300 K": [0.19, 1.7, 9.8, null], "600 K": [0.16, 1.5, 8.8, 51], "900 K": [0.11, 1.0, 7.3, 45]}, "conductivity_over_relaxation_time_by_axis_1e18_per_ohm_m_s": {"a": {"300 K": [0.19, 1.7, 10, null], "600 K": [0.16, 1.5, 8.9, 54], "900 K": [0.11, 1.1, 7.5, 48]}, "b": {"300 K": [0.19, 1.7, 10, null], "600 K": [0.16, 1.5, 9.1, 54], "900 K": [0.11, 1.1, 7.6, 48]}, "c": {"300 K": [0.19, 1.7, 9.2, null], "600 K": [0.16, 1.4, 8.3, 44], "900 K": [0.11, 1.0, 6.7, 38]}}, "undoped_seebeck_coefficient_microvolt_per_K": {"900 K": -430}, "undoped_seebeck_coefficient_with_scattering_by_density_of_states_microvolt_per_K": {"900 K": -759}, "undoped_seebeck_coefficient_by_axis_microvolt_per_K": {"a": {"900 K": -438}, "b": {"900 K": -450}, "c": {"900 K": -400}}, "undoped_conductivity_over_relaxation_time_1e18_per_ohm_m_s": {"900 K": 0.00097}, "undoped_conductivity_over_relaxation_time_by_axis_1e18_per_ohm_m_s": {"a": {"900 K": 0.00098}, "b": {"900 K": 0.00098}, "c": {"900 K": 0.00096}}, "undoped_carriers_of_each_sign_per_cm3": {"900 K": 6500000000000000.0}, "fermi_level_above_the_conduction_band_bottom_eV": {"300 K": [0.0, 0.11, 0.34, null], "600 K": [-0.07, 0.08, 0.29, 0.49], "900 K": [-0.19, 0.0, 0.21, 0.45]}, "conductivity_mass_in_electron_masses": {"300 K": [0.15, 0.17, 0.29, null], "600 K": [0.17, 0.19, 0.32, 0.56], "900 K": [0.25, 0.27, 0.39, 0.63]}, "seebeck_mass_in_electron_masses": {"300 K": [0.14, 0.14, 0.52, null], "600 K": [0.16, 0.18, 0.59, 1.9], "900 K": [0.3, 0.34, 0.75, 1.8]}, "highest_power_factor_over_relaxation_time_1e10_W_per_m_K2_s": {"300 K": 20, "600 K": 56, "900 K": 85}, "doping_at_that_power_factor_per_cm3": {"300 K": 9e+20, "600 K": 1e+21, "900 K": 1e+21}, "seebeck_coefficient_at_that_power_factor_microvolt_per_K": {"300 K": -63, "600 K": -105, "900 K": -138}, "with_a_coefficient_of_at_least_100_microvolt_per_K": {"highest_power_factor_over_relaxation_time_1e10_W_per_m_K2_s": {"300 K": 1.4}, "doping_at_that_power_factor_per_cm3": {"300 K": 4e+18}, "seebeck_coefficient_at_that_power_factor_microvolt_per_K": {"300 K": -135}}, "gap_of_these_bands_eV": 1.38}, "structure": {"cell": {"a": 5.934, "b": 6.011, "c": 11.674}, "sites": [["Mg", "4c", 0, 0.25, 0.1169], ["Sn", "4c", 0, 0.25, 0.6235], ["As", "4a", 0.7562, 0, 0.25], ["P", "4b", 0.25, 0.9916, 0]], "relaxed_in": "r²SCAN+rVV10", "starting_structure": "a calculated one from the Open Quantum Materials Database"}, "ground_state": {"method": "r²SCAN+rVV10", "program": "dft", "energy_above_hull_meV_per_atom": 3, "magnetic_order": "none"}, "notes_on_the_results": {"notes": ["The bands have a gap of 1.38 eV, against a gap of 1.42 eV without spin–orbit coupling.", "Within 0.3 eV of their bottom, the conduction bands have minima at Γ (one valley).", "The undoped values hang on the gap, and the coefficient above all on the assumption that electrons and holes have the same relaxation time. At 900 K they hold only for a perfect crystal, since a real one's defects can outnumber so few carriers. At 300 and 600 K the gap is too wide for the sums to give them.", "A null Seebeck coefficient at one doping is where the Fermi level would lie over 0.5 eV beyond the gap, which wasn't calculated.", "The highest power factor is sought among the dopings of 10¹⁷ to 10²¹ per cm³ that give the coefficient the carriers' own sign, and leave the Fermi level within 0.5 eV of the gap. At 300, 600 and 900 K it is still rising at one of those limits. At 300 K its coefficient is under 100 μV/K in size, so the carriers' own conduction of heat would leave a poor thermoelectric."], "on_the_method": {"known_error": "In our only tests with gaps over 1 eV in r²SCAN, on three oxides and TiCoSb, whose gaps reach 2.2 eV, it fell short of all 14 measured coefficients, typically by a third."}}, "run_times": {"this_property": ["r²SCAN single point, 2 runs (8 atoms): 4 s (48 k-points) and 14 s (200 k-points) on 4 vCPUs.", "r²SCAN single point with band energies, 2 runs (8 atoms, 48 k-points): 14 s (bands at 19 k-points) and 22 s (bands at 76 k-points) on 4 vCPUs.", "r²SCAN+SOC single point with band energies, 4 runs (8 atoms, 48 k-points): from 14 s (bands at 17 k-points) to 36 s (bands at 142 k-points) on 16 vCPUs (AMD EPYC), summing to 99 s.", "BoltzTraP2, band interpolation and Boltzmann transport (8 atoms, 16 bands, 269 irreducible k-points): 19 s on 4 vCPUs (AMD EPYC).", "BoltzTraP2, band interpolation and search for valleys (8 atoms, 16 bands, 269 irreducible k-points): 15 s on 4 vCPUs (AMD EPYC).", "Together these used 32 vCPU-minutes."]}}